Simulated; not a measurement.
{"series": "Selective deposition: each inhibitor on hydroxylated hexagonal La₂O₃(0001), with 10.0 OH per nm²", "what_changes": "the inhibitor", "about": "These values are gathered from the members' own records, and the series may have further members that aren't given here. A pair of members is compared in the methods that have both. The methods disagree on it if two put it in opposite orders, each by more than any stated margin, and it's otherwise too close to tell if one is within that margin. Signs are counted likewise. A percentage is null where the mean size is within the margin. Agreement between methods doesn't show that they're right.", "quantities": [{"quantity": "the whole molecule's adsorption energy, in eV", "methods_and_checks": ["Plane-wave PAW DFT on slabs in the DFT code. Learned potentials proposed the structures, r²SCAN+rVV10 converged them, and any other method is a single point on those. Energies have no zero-point terms. The fastest of the searched reactions is taken for each member, by transition-state theory at 250 °C and 10 Pa, so its sort can change along the series. No rate can exceed the gas's collisions with a site. A star marks what is bound to the surface, and an amorphous face is one small patch, whose sites may not be typical. A product can fall back until its by-product leaves, or until a further step uses it up, which is assumed to take a second. An H atom that splits off an arriving molecule on a metal is assumed not to return. This method's transition states missed our check against measurements: r²SCAN+rVV10 put 18 of 19, mostly of small molecules on silicon and metals, lower against the gas than experiments do, and was off by 0.38 eV on average (76% of their mean size, or 3.7 decades in a rate at 250 °C), and rev-vdW-DF2 by 0.30 eV (59%). A second check judged r²SCAN+rVV10's mean errors by pass marks that we fixed beforehand. Its measurements are mostly of small molecules, and its desorptions mostly of weakly bound ones, near 200 K. The 55 free-energy barriers to desorption from metals were 22% off, mostly too high, which passes, but is no better than guessing one value for all (rev-vdW-DF2 was 30% off, mostly too low, and misses). Without Au and Ag r²SCAN+rVV10's error is 32%, which would miss. The 31 on bare oxides and graphite were 18% off, which passes (rev-vdW-DF2 was 29% off, and misses). The 20 prefactors of desorption were 1.5 decades off, mostly too high, which only just passes, but is no better than guessing one value for all. The 16 free-energy barriers to a first reaction on metals were 26% off, mostly too low, which misses (rev-vdW-DF2 was 26% off, mostly too low, and misses). The 14 free-energy barriers to a layer's decomposition on metals were 51% off, mostly too high, which misses, and is no better than guessing one value for all (rev-vdW-DF2 was 50% off, and misses). The worst was four times too high, in a perfect layer that left its fragments no free site, and 3 more layers gave no value. The 10 chances that a precursor reacts at a collision were 4.2 decades off, too high in 8, which misses, and is no better than guessing one value for all (rev-vdW-DF2 was 4.0 decades off, too high in 8, and misses). About half of those references are our estimates from the dose that saturates a face, whereas the calculation is for its best site. The 12 chances that H₂ or CH₄ reacts at a collision with a metal were 1.6 decades off, too high in 12, which passes (rev-vdW-DF2 was 1.0 decades off, too high in 10, and passes). The 43 full layers' densities were 27% off, which misses. On metals the outcome was right for 42 of 43 molecules that react on heating, and 18 of 27 that leave whole, which misses. Another 5 of its slowest cases hadn't ended. No rate was checked for a precursor of Mo, Ru or Hf, on a native oxide, or for any precursor on a layer. These are calculated steps on ideal slabs, and no forecast of whether or where a film grows, even where the methods agree. A rule that we built on such steps called 22 of 50 published cases of selective deposition rightly (44%), where always saying “no selectivity” gets 25."], "members": [{"member": "BuSH [butanethiol]", "note": "The face has rearranged under the bound molecule, in that 1 of its La–O bonds parted. The binding includes that, and no barrier to it was searched for.", "r²SCAN+rVV10": -0.82, "rev-vdW-DF2": -0.69, "optB88-vdW": -0.86, "HSE06-D3(BJ)": -0.98, "ωB97M-V": -0.74}, {"member": "SiMe₃(NMe₂) [(dimethylamino)trimethylsilane]", "r²SCAN+rVV10": -0.79, "rev-vdW-DF2": -0.67, "optB88-vdW": -0.88, "HSE06-D3(BJ)": -0.97, "ωB97M-V": -0.79}, {"member": "aniline", "note": "The face has rearranged under the bound molecule, in that 2 of its La–O bonds parted. The binding includes that, and no barrier to it was searched for.", "r²SCAN+rVV10": -1.12, "optB88-vdW": -1.11, "HSE06-D3(BJ)": -1.3, "ωB97M-V": -1.14}]}, {"quantity": "the energy of the fastest reaction's top, from the reactants, in eV", "methods_and_checks": ["Plane-wave PAW DFT on slabs in the DFT code. Learned potentials proposed the structures, r²SCAN+rVV10 converged them, and any other method is a single point on those. Energies have no zero-point terms. The fastest of the searched reactions is taken for each member, by transition-state theory at 250 °C and 10 Pa, so its sort can change along the series. No rate can exceed the gas's collisions with a site. A star marks what is bound to the surface, and an amorphous face is one small patch, whose sites may not be typical. A product can fall back until its by-product leaves, or until a further step uses it up, which is assumed to take a second. An H atom that splits off an arriving molecule on a metal is assumed not to return. This method's transition states missed our check against measurements: r²SCAN+rVV10 put 18 of 19, mostly of small molecules on silicon and metals, lower against the gas than experiments do, and was off by 0.38 eV on average (76% of their mean size, or 3.7 decades in a rate at 250 °C), and rev-vdW-DF2 by 0.30 eV (59%). A second check judged r²SCAN+rVV10's mean errors by pass marks that we fixed beforehand. Its measurements are mostly of small molecules, and its desorptions mostly of weakly bound ones, near 200 K. The 55 free-energy barriers to desorption from metals were 22% off, mostly too high, which passes, but is no better than guessing one value for all (rev-vdW-DF2 was 30% off, mostly too low, and misses). Without Au and Ag r²SCAN+rVV10's error is 32%, which would miss. The 31 on bare oxides and graphite were 18% off, which passes (rev-vdW-DF2 was 29% off, and misses). The 20 prefactors of desorption were 1.5 decades off, mostly too high, which only just passes, but is no better than guessing one value for all. The 16 free-energy barriers to a first reaction on metals were 26% off, mostly too low, which misses (rev-vdW-DF2 was 26% off, mostly too low, and misses). The 14 free-energy barriers to a layer's decomposition on metals were 51% off, mostly too high, which misses, and is no better than guessing one value for all (rev-vdW-DF2 was 50% off, and misses). The worst was four times too high, in a perfect layer that left its fragments no free site, and 3 more layers gave no value. The 10 chances that a precursor reacts at a collision were 4.2 decades off, too high in 8, which misses, and is no better than guessing one value for all (rev-vdW-DF2 was 4.0 decades off, too high in 8, and misses). About half of those references are our estimates from the dose that saturates a face, whereas the calculation is for its best site. The 12 chances that H₂ or CH₄ reacts at a collision with a metal were 1.6 decades off, too high in 12, which passes (rev-vdW-DF2 was 1.0 decades off, too high in 10, and passes). The 43 full layers' densities were 27% off, which misses. On metals the outcome was right for 42 of 43 molecules that react on heating, and 18 of 27 that leave whole, which misses. Another 5 of its slowest cases hadn't ended. No rate was checked for a precursor of Mo, Ru or Hf, on a native oxide, or for any precursor on a layer. These are calculated steps on ideal slabs, and no forecast of whether or where a film grows, even where the methods agree. A rule that we built on such steps called 22 of 50 published cases of selective deposition rightly (44%), where always saying “no selectivity” gets 25."], "members": [{"member": "BuSH [butanethiol]", "note": "OH* + BuSH → SBu* + H₂O. A path with no barrier was found. The face has rearranged under the bound molecule, in that 1 of its La–O bonds parted. The binding includes that, and no barrier to it was searched for."}, {"member": "SiMe₃(NMe₂) [(dimethylamino)trimethylsilane]", "note": "O–H* + SiMe₃(NMe₂) → O–SiMe₃* + HNMe₂.", "r²SCAN+rVV10": 0.22, "rev-vdW-DF2": 0.4, "optB88-vdW": 0.22, "HSE06-D3(BJ)": 0.05, "ωB97M-V": 0.3}, {"member": "aniline", "note": "OH* + aniline → NHPh* + H₂O. In r²SCAN+rVV10 its products lie 1.38 eV above that top, which can matter more to its rate. The face has rearranged under the bound molecule, in that 2 of its La–O bonds parted. The binding includes that, and no barrier to it was searched for.", "r²SCAN+rVV10": -0.76, "rev-vdW-DF2": -0.57, "optB88-vdW": -0.71, "HSE06-D3(BJ)": -0.94, "ωB97M-V": -0.62}], "agreement": {"margin": 0.03, "all methods": {"on_each_member's_sign": {"agree": 2, "disagree": 0}, "on_each_pair's_order": {"agree": 1, "disagree": 0}}, "rev-vdW-DF2 against r²SCAN+rVV10": {"on_each_member's_sign": {"agree": 2, "disagree": 0}, "on_each_pair's_order": {"agree": 1, "disagree": 0}, "mean_difference": 0.185, "mean_absolute_difference_as_percent_of_the_mean_size": 37.8, "mean_absolute_difference_in_changes_between_members_as_percent_of_their_mean_size": 1.0}, "optB88-vdW against r²SCAN+rVV10": {"on_each_member's_sign": {"agree": 2, "disagree": 0}, "on_each_pair's_order": {"agree": 1, "disagree": 0}, "mean_difference": 0.025, "mean_absolute_difference_as_percent_of_the_mean_size": 5.1, "mean_absolute_difference_in_changes_between_members_as_percent_of_their_mean_size": 5.1}, "HSE06-D3(BJ) against r²SCAN+rVV10": {"on_each_member's_sign": {"agree": 2, "disagree": 0}, "on_each_pair's_order": {"agree": 1, "disagree": 0}, "mean_difference": -0.175, "mean_absolute_difference_as_percent_of_the_mean_size": 35.7, "mean_absolute_difference_in_changes_between_members_as_percent_of_their_mean_size": 1.0}, "ωB97M-V against r²SCAN+rVV10": {"on_each_member's_sign": {"agree": 2, "disagree": 0}, "on_each_pair's_order": {"agree": 1, "disagree": 0}, "mean_difference": 0.11, "mean_absolute_difference_as_percent_of_the_mean_size": 22.4, "mean_absolute_difference_in_changes_between_members_as_percent_of_their_mean_size": 6.1}}}, {"quantity": "the fastest reaction's effective free-energy barrier G at 250 °C and 10 Pa, in eV, such that its rate for a site is (kT/h) exp(−G/kT)", "methods_and_checks": ["Plane-wave PAW DFT on slabs in the DFT code. Learned potentials proposed the structures, r²SCAN+rVV10 converged them, and any other method is a single point on those. Energies have no zero-point terms. The fastest of the searched reactions is taken for each member, by transition-state theory at 250 °C and 10 Pa, so its sort can change along the series. No rate can exceed the gas's collisions with a site. A star marks what is bound to the surface, and an amorphous face is one small patch, whose sites may not be typical. A product can fall back until its by-product leaves, or until a further step uses it up, which is assumed to take a second. An H atom that splits off an arriving molecule on a metal is assumed not to return. This method's transition states missed our check against measurements: r²SCAN+rVV10 put 18 of 19, mostly of small molecules on silicon and metals, lower against the gas than experiments do, and was off by 0.38 eV on average (76% of their mean size, or 3.7 decades in a rate at 250 °C), and rev-vdW-DF2 by 0.30 eV (59%). A second check judged r²SCAN+rVV10's mean errors by pass marks that we fixed beforehand. Its measurements are mostly of small molecules, and its desorptions mostly of weakly bound ones, near 200 K. The 55 free-energy barriers to desorption from metals were 22% off, mostly too high, which passes, but is no better than guessing one value for all (rev-vdW-DF2 was 30% off, mostly too low, and misses). Without Au and Ag r²SCAN+rVV10's error is 32%, which would miss. The 31 on bare oxides and graphite were 18% off, which passes (rev-vdW-DF2 was 29% off, and misses). The 20 prefactors of desorption were 1.5 decades off, mostly too high, which only just passes, but is no better than guessing one value for all. The 16 free-energy barriers to a first reaction on metals were 26% off, mostly too low, which misses (rev-vdW-DF2 was 26% off, mostly too low, and misses). The 14 free-energy barriers to a layer's decomposition on metals were 51% off, mostly too high, which misses, and is no better than guessing one value for all (rev-vdW-DF2 was 50% off, and misses). The worst was four times too high, in a perfect layer that left its fragments no free site, and 3 more layers gave no value. The 10 chances that a precursor reacts at a collision were 4.2 decades off, too high in 8, which misses, and is no better than guessing one value for all (rev-vdW-DF2 was 4.0 decades off, too high in 8, and misses). About half of those references are our estimates from the dose that saturates a face, whereas the calculation is for its best site. The 12 chances that H₂ or CH₄ reacts at a collision with a metal were 1.6 decades off, too high in 12, which passes (rev-vdW-DF2 was 1.0 decades off, too high in 10, and passes). The 43 full layers' densities were 27% off, which misses. On metals the outcome was right for 42 of 43 molecules that react on heating, and 18 of 27 that leave whole, which misses. Another 5 of its slowest cases hadn't ended. No rate was checked for a precursor of Mo, Ru or Hf, on a native oxide, or for any precursor on a layer. These are calculated steps on ideal slabs, and no forecast of whether or where a film grows, even where the methods agree. A rule that we built on such steps called 22 of 50 published cases of selective deposition rightly (44%), where always saying “no selectivity” gets 25."], "members": [{"member": "BuSH [butanethiol]", "note": "OH* + BuSH → SBu* + H₂O. A path with no barrier was found. In r²SCAN+rVV10 that rate is 10^4.3 s⁻¹. The face has rearranged under the bound molecule, in that 1 of its La–O bonds parted. The binding includes that, and no barrier to it was searched for.", "rev-vdW-DF2": 0.96, "optB88-vdW": 0.92, "HSE06-D3(BJ)": 0.9}, {"member": "SiMe₃(NMe₂) [(dimethylamino)trimethylsilane]", "note": "O–H* + SiMe₃(NMe₂) → O–SiMe₃* + HNMe₂. In r²SCAN+rVV10 that rate is 10^-5.6 s⁻¹.", "r²SCAN+rVV10": 1.94, "rev-vdW-DF2": 2.11, "optB88-vdW": 1.93, "HSE06-D3(BJ)": 1.76, "ωB97M-V": 2.02}, {"member": "aniline", "note": "OH* + aniline → NHPh* + H₂O. In r²SCAN+rVV10 its products lie 1.38 eV above that top, which can matter more to its rate. In r²SCAN+rVV10 that rate is 10^-2.6 s⁻¹. The face has rearranged under the bound molecule, in that 2 of its La–O bonds parted. The binding includes that, and no barrier to it was searched for.", "rev-vdW-DF2": 1.7, "optB88-vdW": 1.6, "HSE06-D3(BJ)": 1.39, "ωB97M-V": 1.64}]}, {"quantity": "the fastest reaction's barrier from the bound molecule, in eV", "methods_and_checks": ["Plane-wave PAW DFT on slabs in the DFT code. Learned potentials proposed the structures, r²SCAN+rVV10 converged them, and any other method is a single point on those. Energies have no zero-point terms. The fastest of the searched reactions is taken for each member, by transition-state theory at 250 °C and 10 Pa, so its sort can change along the series. No rate can exceed the gas's collisions with a site. A star marks what is bound to the surface, and an amorphous face is one small patch, whose sites may not be typical. A product can fall back until its by-product leaves, or until a further step uses it up, which is assumed to take a second. An H atom that splits off an arriving molecule on a metal is assumed not to return. This method's transition states missed our check against measurements: r²SCAN+rVV10 put 18 of 19, mostly of small molecules on silicon and metals, lower against the gas than experiments do, and was off by 0.38 eV on average (76% of their mean size, or 3.7 decades in a rate at 250 °C), and rev-vdW-DF2 by 0.30 eV (59%). A second check judged r²SCAN+rVV10's mean errors by pass marks that we fixed beforehand. Its measurements are mostly of small molecules, and its desorptions mostly of weakly bound ones, near 200 K. The 55 free-energy barriers to desorption from metals were 22% off, mostly too high, which passes, but is no better than guessing one value for all (rev-vdW-DF2 was 30% off, mostly too low, and misses). Without Au and Ag r²SCAN+rVV10's error is 32%, which would miss. The 31 on bare oxides and graphite were 18% off, which passes (rev-vdW-DF2 was 29% off, and misses). The 20 prefactors of desorption were 1.5 decades off, mostly too high, which only just passes, but is no better than guessing one value for all. The 16 free-energy barriers to a first reaction on metals were 26% off, mostly too low, which misses (rev-vdW-DF2 was 26% off, mostly too low, and misses). The 14 free-energy barriers to a layer's decomposition on metals were 51% off, mostly too high, which misses, and is no better than guessing one value for all (rev-vdW-DF2 was 50% off, and misses). The worst was four times too high, in a perfect layer that left its fragments no free site, and 3 more layers gave no value. The 10 chances that a precursor reacts at a collision were 4.2 decades off, too high in 8, which misses, and is no better than guessing one value for all (rev-vdW-DF2 was 4.0 decades off, too high in 8, and misses). About half of those references are our estimates from the dose that saturates a face, whereas the calculation is for its best site. The 12 chances that H₂ or CH₄ reacts at a collision with a metal were 1.6 decades off, too high in 12, which passes (rev-vdW-DF2 was 1.0 decades off, too high in 10, and passes). The 43 full layers' densities were 27% off, which misses. On metals the outcome was right for 42 of 43 molecules that react on heating, and 18 of 27 that leave whole, which misses. Another 5 of its slowest cases hadn't ended. No rate was checked for a precursor of Mo, Ru or Hf, on a native oxide, or for any precursor on a layer. These are calculated steps on ideal slabs, and no forecast of whether or where a film grows, even where the methods agree. A rule that we built on such steps called 22 of 50 published cases of selective deposition rightly (44%), where always saying “no selectivity” gets 25."], "members": [{"member": "SiMe₃(NMe₂) [(dimethylamino)trimethylsilane]", "note": "O–H* + SiMe₃(NMe₂) → O–SiMe₃* + HNMe₂.", "r²SCAN+rVV10": 1.01, "rev-vdW-DF2": 1.07, "optB88-vdW": 1.1, "HSE06-D3(BJ)": 1.02, "ωB97M-V": 1.09}, {"member": "aniline", "note": "OH* + aniline → NHPh* + H₂O. In r²SCAN+rVV10 its products lie 1.38 eV above that top, which can matter more to its rate. The face has rearranged under the bound molecule, in that 2 of its La–O bonds parted. The binding includes that, and no barrier to it was searched for.", "r²SCAN+rVV10": 0.36, "rev-vdW-DF2": 0.34, "optB88-vdW": 0.4, "HSE06-D3(BJ)": 0.36, "ωB97M-V": 0.52}], "agreement": {"margin": 0.03, "all methods": {"on_each_member's_sign": {"agree": 2, "disagree": 0}, "on_each_pair's_order": {"agree": 1, "disagree": 0}}, "rev-vdW-DF2 against r²SCAN+rVV10": {"on_each_member's_sign": {"agree": 2, "disagree": 0}, "on_each_pair's_order": {"agree": 1, "disagree": 0}, "mean_difference": 0.02, "mean_absolute_difference_as_percent_of_the_mean_size": 5.8, "mean_absolute_difference_in_changes_between_members_as_percent_of_their_mean_size": 12.3}, "optB88-vdW against r²SCAN+rVV10": {"on_each_member's_sign": {"agree": 2, "disagree": 0}, "on_each_pair's_order": {"agree": 1, "disagree": 0}, "mean_difference": 0.065, "mean_absolute_difference_as_percent_of_the_mean_size": 9.5, "mean_absolute_difference_in_changes_between_members_as_percent_of_their_mean_size": 7.7}, "HSE06-D3(BJ) against r²SCAN+rVV10": {"on_each_member's_sign": {"agree": 2, "disagree": 0}, "on_each_pair's_order": {"agree": 1, "disagree": 0}, "mean_difference": 0.005, "mean_absolute_difference_as_percent_of_the_mean_size": 0.7, "mean_absolute_difference_in_changes_between_members_as_percent_of_their_mean_size": 1.5}, "ωB97M-V against r²SCAN+rVV10": {"on_each_member's_sign": {"agree": 2, "disagree": 0}, "on_each_pair's_order": {"agree": 1, "disagree": 0}, "mean_difference": 0.12, "mean_absolute_difference_as_percent_of_the_mean_size": 17.5, "mean_absolute_difference_in_changes_between_members_as_percent_of_their_mean_size": 12.3}}}]}